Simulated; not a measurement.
{"formula": "Ba2Cu3O4Cl2", "space_group": "I4/mmm", "property": "relaxed structure and ground state", "method": {"name": "LDA", "program": "dft", "in_general": "The crystal is relaxed with density functional theory in a plane-wave PAW code, using LDA, the local density approximation, with spin. DFT starts from a learned potential's guess (PET-MAD or PET-OMat) where that lies near the starting structure, and from the starting structure too where the guess goes far. A few collinear magnetic orders are tried wherever a moment survives, and the relaxation keeps the starting symmetry unless such an order lowers it. All this is at 0 K, for perfectly ordered crystals, without zero-point energy, spin–orbit coupling, a Hubbard U or long-range dispersion forces.", "caveats": ["The ground state's runs didn't search the filling of the open d or f shell, so a state of lower energy, perhaps with a gap, may have been missed.", "Its PAW files were made for PBE, and in tests two programs' LDA formation energies typically differed by 0.01 eV per atom, and by 0.02 in oxides."]}, "values": {"volume_Å3_per_atom": 18.1, "density_g_per_cm3": 5.01, "formation_energy_eV_per_atom": -1.756, "band_gap_eV": 0.0, "magnetic_order": "ferromagnetic", "net_spin_moment_μB_per_formula_unit": 0.65, "largest_atomic_spin_moment_μB": 0.34}, "structure": {"cell": {"a": 5.409, "c": 13.609}, "sites": [["Ba", "4e", 0, 0, 0.3597], ["Cu", "2a", 0, 0, 0], ["Cu", "4c", 0, 0.5, 0], ["O", "8h", 0.2445, 0.2445, 0], ["Cl", "4d", 0, 0.5, 0.25]], "relaxed_in": "LDA", "starting_structure": "a measured one from the Crystallography Open Database", "before_relaxation": {"space_group": "I4/mmm", "cell": {"a": 5.517, "c": 13.808}, "sites": [["Ba", "4e", 0, 0, 0.36], ["Cu", "2a", 0, 0, 0], ["Cu", "4c", 0, 0.5, 0], ["O", "8h", 0.25, 0.25, 0], ["Cl", "4d", 0, 0.5, 0.25]]}}, "measured": ["Measured at an unlisted temperature: a = 5.517 Å and c = 13.808 Å (Kipka and Müller-Buschbaum, Zeitschrift für anorganische und allgemeine Chemie, 1976; COD 2002172). The relaxed volume is 5.3% smaller. In the measured cell, the relaxed fractional coordinates put every atom within 0.05 Å of its measured place."], "notes_on_the_results": {"notes": ["Relaxed Ba₂Cu₃O₄Cl₂: space group I4/mmm, 11 atoms in the primitive cell, 18.10 Å³ per atom, 5.01 g/cm³", "Neighbours: Ba has 4 O at 2.73 Å and 4 Cl at 3.09 Å. Cu1 has 4 O at 1.87 Å [CuO₄ square]. Cu2 has 4 O at 1.91 Å [CuO₄ square]. O has 3 Cu (1 at 1.87 and 2 at 1.91 Å) and 2 Ba at 2.73 Å. Cl has 4 Ba at 3.09 Å. The shortest Cu–Cu distance is 2.70 Å, Ba–Cu 3.31 Å and Ba–Ba 3.82 Å.", "Formation energy: −1.756 eV per atom, from bcc Ba (space group Im-3m), fcc Cu (space group Fm-3m), O₂ molecules and Cl₂ molecules.", "Magnetism: undecided, since the lowest states are too close to rank with confidence. One has opposed spins and no net moment, and the results here are for another, which is ferromagnetic, with a net moment of 0.65 μB per formula unit (μ₀M = 0.038 T). The moments within atomic spheres, whose radii are about 0.4 of each atom's shortest bond and so grow with it, are Cu1 0.34, O 0.06 μB.", "This is the lowest state found from 11 collinear starts. On the structure relaxed from parallel spins, rougher runs with fewer k-points give the states these energies in meV per magnetic atom, by the share of Cu1–Cu1 pairs that are opposed: none at 5.41 Å and all at 7.81 Å, −0.1; parallel (0.2 μB on Cu), 0; all at 5.41 Å and half at 7.81 Å (0.2 μB on Cu), +1.3; no moments, +11.0. With the full k-points, and relaxed only where that promised a gain, the best other state lies within 0.1 meV per magnetic atom of it. The atoms that count as magnetic here are 1/3 of the Cu.", "Band gap (LDA): none, so it is a metal. Its electrons could fill whole bands, but these overlap the next by at least 1.02 eV. The density of states at the Fermi level, averaged over about 0.1 eV, is 0.29 per eV per atom. Its spin polarisation is 20%, in favour of the majority spin."]}, "run_times": {"this_calculation": ["LDA single point, 15 runs: from 7 s (11 atoms, 147 k-points, spin-polarised, light settings) to 32 s (22 atoms, 64 k-points, spin-polarised, light settings) on 4 vCPUs, summing to 3.4 min.", "LDA single point, 2 runs (22 atoms, 256 k-points, spin-polarised): 34 to 49 s each on 16 vCPUs.", "LDA relaxation, 2 runs (11 atoms, 200 k-points, spin-polarised, 6 steps): 9 to 22 s each on 16 vCPUs.", "LDA single point with band energies (11 atoms, 512 k-points, bands at 128 k-points, spin-polarised): 27 s on 16 vCPUs (Intel Xeon).", "Together these used 51 vCPU-minutes."]}}